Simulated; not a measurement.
{"what": "Modifying a surface, as before an etch: O replaced by S, on bare bixbyite In₂O₃(111)", "coverage": "18 exchanges in the cell, which is 10.1 per nm², or 18 for each (1×1) cell of the unreconstructed face", "series": "The coverage changes, through 1, 3, 6, 9, 12 and 18 in the cell.", "method": "Plane-wave PAW DFT in our DFT code, with a smooth cutoff centred on 570 eV, a Γ-centred 2×2 mesh, a dipole correction, and Gaussian smearing of 0.02 eV, extrapolated to zero. Slabs and gases were relaxed in r²SCAN+rVV10. RPBE, rev-vdW-DF2 and HSE06 are single points on the r²SCAN+rVV10 structures and lattice, and of those only rev-vdW-DF2 has dispersion. The cell keeps the untreated lattice, so a modified layer can be strained. Energies have no zero-point, thermal or spin–orbit terms, and none is a barrier. Each slab's energy had a search for lower electronic states, spin-polarised ones included (a lighter one in HSE06). Each gas is the lowest of a few shapes, in each functional's own lowest spin, which needn't be the measured ground state.", "starting_surface": "In₄₈O₇₂, over 177.7 Å². The slab was cut from the bulk crystal, with 3 trilayers, of which the lowest is held. Its back is bare and relaxed.", "search": "Basin hopping with short anneals, on the learned potentials PET-MAD-XS and PET-MAD-S (1.6), which have no spin, tried 16,313 structures, with the added atoms on the surface, in its bonds and beneath it. From the lowest, 200 more were tried on another learned potential. The surface's own atoms could move, but none was added or lost beyond the exchange, which fixes only the net composition. A structure didn't count if a molecule had come off, if two like added atoms had bonded, if one lay among the held atoms, or if it stood over 6 Å above the starting top. DFT calculated 20 of them and relaxed 13, with PET-MAD-S choosing the optimiser's steps. The lowest in this cell needn't be the real surface's form, nor one that it can reach.", "known_errors": "This surface's values haven't been checked against measurements. On elemental metals, r²SCAN+rVV10 overbound 14 measured adatoms by a mean 12% of their bonds (0.41 eV), and RPBE erred by 5%. Against nine measured enthalpies of reactions among main-group gases, the bare electronic energies were off by a mean 2% (0.16 eV) in r²SCAN+rVV10, 8% in RPBE, 5% in rev-vdW-DF2 and 2% in HSE06. Against four of tungsten's fluorides, which also lack spin–orbit coupling, r²SCAN+rVV10 overbound by a mean 7% (0.9 eV). Removal energies haven't been checked against measurements, and aren't etch rates. They can jump by several eV between coverages, with how well the hole heals. Of about 1,600 whose remaining atoms another calculation also reached, a fifth were over 10% lower with the rest in its lowest known form. RPBE's removal energies can be far below the others'. In one test each on Si, TiN and HfO₂, relaxing the slabs in RPBE at its own volume raised them by 1, 5 and 19% (up to 0.65 eV), which closed under a fifth of that difference. A second search, twice as hard and from another seed, ended over 0.05 eV a cell above or below the first in 3 of 78 plain overlayers, and in 33 of 76 rebuilt layers. Those 33 differed by a median 3% of the mean reaction energy (0.04 eV), and four by over 10%. On the same structures and one k-point, VASP differed from our DFT code by a mean 0.7% in both 173 reaction energies (0.01 eV) and 100 removal energies (0.03 eV). Lower structures can still have been missed. A rebuilt layer's shift of levels depends on the structure that its search ended in, which all the methods share. In 76 such layers a second search moved it by a mean 22% (0.24 eV) in r²SCAN+rVV10, and by up to 2 eV, with a change of sign. It moved 78 plain overlayers' shifts by a mean 4%, and seven of those by 0.05 to 0.5 eV.", "lowest_structure_in_r²SCAN+rVV10": "Back bonds broken in the cell, besides those of the atoms that were exchanged: 1. Added atoms that lie beneath a neighbour: 5. Atoms other than H, N, O, S and halogens that lie over 1.2 Å from the starting places that they best match: 3 In (up to 1.8 Å; 1 lifted by over 1.5 Å, and at most 1.7).", "reaction_energies_eV (negative is downhill)": [{"reaction": "O(surface) + H₂S(g) → S(surface) + H₂O(g)", "mean_from_the_starting_surface": {"r²SCAN+rVV10": -0.58, "RPBE": -0.55, "rev-vdW-DF2": -0.62, "HSE06": -0.72}, "methods_on_its_sign": "they agree", "mean_from_12_to_18_in_the_cell": {"r²SCAN+rVV10": -0.11, "RPBE": -0.26, "rev-vdW-DF2": -0.23, "HSE06": -0.32}}, {"reaction": "O(surface) + 1/2 S₂(g) → S(surface) + 1/2 O₂(g)", "mean_from_the_starting_surface": {"r²SCAN+rVV10": 1.08, "RPBE": 1.05, "rev-vdW-DF2": 1.04, "HSE06": 0.96}, "methods_on_its_sign": "they agree"}], "the_modified_layer": {"about": "All in r²SCAN+rVV10, as means over each group. For the surface's own atoms, two numbers are the values before and after the modification. Bonds are judged by distance. A back bond joins two of the starting surface's atoms, other than H and terminal groups, and counts as broken once it's 25% longer or another atom has gone into it. ICOHP (more negative for a stronger covalent bond, and not a bond energy) and the bond order ICOBI come from our DFT code's own, still provisional projection, and compare only between bonds of the same elements. Bader's charges are left out where their basins are in doubt. Löwdin's depend on the projection, and show only trends.", "added_atoms": [{"atoms": "11 S, bonded to 3 In", "height_over_those_Å": 1.27, "Bader_charge_e": -0.88, "Löwdin_charge_e": -0.29, "S–In": {"length_Å": 2.484, "range_Å": [2.39, 2.69], "ICOHP_eV": -4.34, "ICOBI": 0.67}}, {"atoms": "3 S, bonded to 4 In, with at least one of those over 0.6 Å above it", "height_over_those_Å": 0.13, "Bader_charge_e": -1.01, "Löwdin_charge_e": -0.33, "S–In": {"length_Å": 2.594, "range_Å": [2.49, 2.85], "ICOHP_eV": -3.41, "ICOBI": 0.5}}, {"atoms": "2 S, bonded to 3 In, with at least one of those over 0.6 Å above it", "height_over_those_Å": -0.08, "Bader_charge_e": -0.98, "Löwdin_charge_e": -0.36, "S–In": {"length_Å": 2.53, "range_Å": [2.39, 2.63], "ICOHP_eV": -3.99, "ICOBI": 0.59}}, {"atoms": "2 S, bonded to 2 In", "height_over_those_Å": 0.95, "Bader_charge_e": -0.84, "Löwdin_charge_e": -0.33, "S–In": {"length_Å": 2.406, "range_Å": [2.37, 2.44], "ICOHP_eV": -5.31, "ICOBI": 0.88}}], "lowest_and_highest_added_atom_over_the_starting_top_Å": [-2.56, 1.68], "mean_distance_to_the_nearest_like_added_atom_Å": {"S": 3.44}, "the_surface's_atoms": [{"atoms": "9 In, bonded to 1 S of the added atoms", "rise_Å": 0.01, "Bader_charge_e": [1.94, 1.84], "change_of_Löwdin_charge_e": -0.13, "back_bonds_an_atom": {"before": 5.9, "kept": 4.8, "lost_in_the_exchange": 1.1}, "kept_back_bonds": {"to": "O", "length_Å": [2.197, 2.193], "ICOHP_eV": [-3.41, -3.44], "ICOBI": [0.405, 0.411]}}, {"atoms": "5 In, bonded to 2 S of the added atoms", "rise_Å": 0.05, "Bader_charge_e": [1.91, 1.68], "change_of_Löwdin_charge_e": -0.29, "back_bonds_an_atom": {"before": 5.2, "kept": 3.0, "lost_in_the_exchange": 2.2}, "kept_back_bonds": {"to": "O", "length_Å": [2.161, 2.137], "ICOHP_eV": [-3.63, -3.75], "ICOBI": [0.448, 0.453]}}, {"atoms": "5 In, bonded to 3 S of the added atoms", "rise_Å": 0.48, "Bader_charge_e": [1.91, 1.51], "change_of_Löwdin_charge_e": -0.49, "back_bonds_an_atom": {"before": 5.2, "kept": 1.8, "lost_in_the_exchange": 3.4}, "kept_back_bonds": {"to": "O", "length_Å": [2.199, 2.272], "ICOHP_eV": [-3.27, -2.99], "ICOBI": [0.405, 0.376]}}, {"atoms": "3 In, bonded to 4 S of the added atoms", "rise_Å": 1.05, "Bader_charge_e": [1.91, 1.41], "change_of_Löwdin_charge_e": -0.6, "back_bonds_an_atom": {"before": 5.3, "kept": 0.7, "broken": 0.3, "lost_in_the_exchange": 4.3}, "kept_back_bonds": {"to": "O", "length_Å": [2.161, 2.252], "ICOHP_eV": [-3.7, -2.73], "ICOBI": [0.444, 0.31]}}, {"atoms": "1 lifted In, bonded to 4 S of the added atoms", "rise_Å": 1.75, "Bader_charge_e": [1.89, 1.33], "change_of_Löwdin_charge_e": -0.64, "back_bonds_an_atom": {"before": 5.0, "kept": 0.0, "lost_in_the_exchange": 5.0}}, {"atoms": "1 In, bonded to 5 S of the added atoms", "rise_Å": 0.56, "Bader_charge_e": [1.94, 1.5], "change_of_Löwdin_charge_e": -0.58, "back_bonds_an_atom": {"before": 6.0, "kept": 1.0, "lost_in_the_exchange": 5.0}, "kept_back_bonds": {"to": "O", "length_Å": [2.265, 2.365], "ICOHP_eV": [-2.72, -2.18], "ICOBI": [0.313, 0.277]}}], "broken_back_bonds_in_the_cell": 1}, "levels_eV": {"about": "The edges are the highest filled and lowest empty levels on the mesh, from the vacuum over the top face. The whole slab's are often states of its untreated back, so the upper half's take only levels with a third or more of their weight above about the starting slab's middle, and can jump by 1 eV or more as a level crosses that share. They are a thin slab's, which may be surface states, and aren't the bulk's ionisation energy or electron affinity.", "edges": {"r²SCAN+rVV10": {"before": {"whole_slab": [-6.5, -5.09], "upper_half": [-6.5, -5.09]}, "after": {"whole_slab": [-6.71, -5.93], "upper_half": [-6.71, -4.61]}}, "HSE06": {"before": {"whole_slab": [-7.18, -4.8], "upper_half": [-7.18, -4.8]}, "after": {"whole_slab": [-7.07, -5.72], "upper_half": [-7.07, -4.35]}}}, "rise_of_the_vacuum_level_over_the_held_atoms'_potential": {"r²SCAN+rVV10": 1.18, "RPBE": 1.12, "rev-vdW-DF2": 0.94, "HSE06": 1.25}}, "other_structures": {"others_that_r²SCAN+rVV10_relaxed_to_within_0.01_to_0.2_eV_a_cell": 1}, "structure": {"about": "Relaxed in r²SCAN+rVV10, in Cartesian Å, and without its 40 deepest atoms.", "cell": [[14.324, 0.0, 0.0], [-7.162, 12.405, 0.0], [0.0, 0.0, 27.0]], "added": ["S 1.50 11.06 11.63", "S 5.65 11.48 11.57", "S 10.99 2.14 11.19", "S 7.35 8.04 11.13", "S 0.47 2.34 10.89", "S -5.04 11.48 10.89", "S 6.82 2.02 10.74", "S 9.00 5.25 10.71", "S -3.27 8.21 10.65", "S 3.59 8.13 10.41", "S 5.42 5.17 10.28", "S -1.74 5.21 10.21", "S -0.09 8.43 9.87", "S 2.92 11.34 8.36", "S 7.02 10.25 8.33", "S 12.50 0.91 8.27", "S 9.01 3.16 7.62", "S 6.91 0.00 7.39"], "others": ["In 3.48 12.18 10.73", "In 5.61 9.45 10.25", "In -0.14 12.06 10.22", "In 9.00 2.93 10.16", "In 0.17 0.07 9.72", "In -5.29 9.30 9.67", "O -1.93 11.39 9.64", "O 3.78 1.74 9.47", "In -1.32 3.04 9.24", "In 7.34 6.39 9.23", "In 10.61 6.29 9.13", "In 5.23 3.07 9.05", "In 1.97 2.74 8.99", "In -2.07 9.48 8.90", "In -3.74 12.22 8.84", "In 1.97 9.09 8.83", "In 3.73 6.15 8.80", "In -0.02 6.08 8.73", "O 8.97 7.49 8.32", "O 1.85 6.81 8.28", "O 3.32 4.13 8.20", "O 0.40 3.99 8.12", "O -3.95 10.14 8.08", "O 1.61 0.85 8.01", "O 7.01 6.03 7.11", "O 5.57 3.08 6.99", "O -3.43 6.00 6.96", "O -1.59 9.36 6.73", "O 3.91 6.41 6.69", "O 1.83 9.04 6.61", "O -0.31 6.33 6.61", "O -3.28 12.34 6.54", "O -1.86 3.47 6.45", "O 5.07 9.04 6.33", "In 8.95 7.00 6.27", "In 8.81 1.08 6.15", "In 3.82 4.27 6.13", "In 1.81 6.94 6.12", "In 0.25 10.34 6.09", "In -2.04 7.38 6.07", "In 7.16 4.14 6.01", "In 0.06 4.16 6.00", "In -3.64 10.29 6.00", "In 3.56 10.39 5.99", "In 2.00 0.80 5.92", "In 12.60 1.41 5.84", "In 6.78 10.18 5.81", "In 10.65 4.09 5.78", "In 5.33 1.29 5.76", "In 5.62 7.13 5.74", "O -5.65 11.11 5.49", "O 0.34 2.00 5.47", "O 5.28 11.73 5.46", "O -3.91 8.26 5.35", "O 1.95 4.90 5.33", "O 1.94 11.62 5.26", "O 3.48 2.36 5.24", "O 7.50 8.15 5.23", "O 10.51 1.88 5.23", "O 8.87 5.14 5.05", "O 7.26 2.16 4.99", "O 5.52 5.01 4.94"]}, "beyond_DFT": {"method": "The RPA is exact exchange and the random-phase approximation's correlation on PBEsol's orbitals, in our DFT code, as single points without spin on the r²SCAN+rVV10 structures, and rSE adds renormalised single excitations. The slabs have one shifted k-point, or 2×2 where that needed a large correction, and 10 Å or more of vacuum, and the response a cutoff of 200 eV, with our DFT code's own corrections for the mesh and that cutoff. A 2×2 mesh moved three such energies by at most 2%, and six with large corrections by 1 to 22% (about 0.02 eV at most). 400 eV moved three on Si(100) by about 1%. These values haven't been checked against measurements.", "k_mesh": "1×1", "reaction": "O(surface) + H₂S(g) → S(surface) + H₂O(g)", "mean_from_the_starting_surface_eV": {"RPA": -0.59, "RPA+rSE": -0.33}}, "second_code": {"method": "r²SCAN+rVV10 single points on the same structures, in our DFT code and in VASP (600 eV), in eV. Both use one k-point, so they compare the codes and aren't converged values.", "O(surface) + H₂S(g) → S(surface) + H₂O(g)": {"our DFT code": -0.57, "VASP": -0.57}}, "run_times": ["r²SCAN+rVV10 relaxation of the starting surface in our DFT code, with other functionals' single points (120 atoms): 1,735 s on 16 vCPUs (Intel Xeon).", "r²SCAN+rVV10 relaxations of a gas in our DFT code, with other functionals' single points, 4 runs (2 to 3 atoms): 143 to 800 s each on 8 vCPUs (AMD EPYC).", "relaxations with the treatment undone, on the learned potential PET-MAD-S (1.6): 187 s on 16 vCPUs (Intel Xeon).", "HSE06 single points in our DFT code, from r²SCAN+rVV10's states (120 atoms): 53 s on one H200.", "basin hopping on the learned potentials PET-MAD-XS and PET-MAD-S (1.6), 2 runs (120 atoms): 3,820 to 4,913 s each on 16 vCPUs (AMD EPYC).", "relaxations with a learned potential, and not DFT (120 atoms): 21 s on one shared H100.", "r²SCAN+rVV10 relaxations of a coverage's candidates in our DFT code, with other functionals' single points (120 atoms): 3,609 s on 16 vCPUs (AMD EPYC).", "HSE06 single points in our DFT code, from r²SCAN+rVV10's states (120 atoms): 1,133 s on 32 vCPUs (Intel Xeon).", "single point with r²SCAN+rVV10 in our DFT code, 2 runs (120 atoms): 67 to 82 s each on 16 vCPUs (AMD EPYC).", "the RPA on PBEsol's orbitals, in our DFT code, 3 runs (3 to 120 atoms): 13 to 92 s each on one H100.", "the RPA on PBEsol's orbitals, in our DFT code (120 atoms): 87 s on one H200."]}